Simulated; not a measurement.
{"material": "amorphous SrTiO₃", "defect": "C in place of O", "method": "These results are calculated by density functional theory, in the hybrid HSE06 unless a key names another functional. The film is modelled by 6 periodic cells, with no surface, which were chosen from 8 for a low energy and a wide gap. First the learned potential PET-MAD-S 1.6 quenched them from the melt at about 60 K/ps, with springs to keep hot anions from pairing. r²SCAN then aged each by keeping whichever of over 100 local disturbances lowered it, and r²SCAN+rVV10 relaxed it to zero stress. Plain r²SCAN then relaxed its atoms once more. Each site is a random O atom of a cell. The film only relaxes about the defect, and isn't melted or annealed with it, so an impurity that was there during growth may be bonded otherwise. Our plane-wave PAW DFT code relaxed each charge at fixed volume and spin, first in r²SCAN (500 eV) from distorted starts and from the neighbouring charges' structures, and then in HSE06 (450 eV) from the best of those, at Γ. Spin–orbit coupling and zero-point motion are left out. Charged cells have Kumagai and Oba's correction, and vertical levels that of Gake et al., both in our own code, with the film's dielectric constants from perturbation theory in r²SCAN, at Γ in one to three of its cells.", "known_error": "In our tests, mostly on vacancies, H and main-group guests in oxides and nitrides, a site's thermodynamic level in HSE06 moved by 0.05 eV in VASP at the same structures (root mean square), by 0.2 in a cell four times as large, and by 0.2 with 60% more starts, which moved a mean of six sites by 0.1. Most hardly moved, and a few by 1 eV or more. Those starts moved HSE06's vertical levels by 0.4 eV, and formation energies in both HSE06 and r²SCAN by 0.2, apart from two sites in Si₃N₄. Where we compared them, HSE06's gaps of such cells lay from about 1.5 eV under measured ones (SiO₂ and AlN) to about 1 over (Nb₂O₅), so whether a level near an edge is in a real film's gap isn't settled.", "check_against_measurements": "In HSE06, eleven vertical levels in amorphous oxides were 0.9 eV from measured absorption, photoemission and detrapping energies (root mean square), which misses our bar of 0.6, though an absorption also has the attraction that these leave out. The error in a change was 1.2 eV, against 2.1 for predicting none. HSE06's thermodynamic levels in two silicate glasses failed against redox potentials in melts: under 80% of pairs were in order, and changes were worse than predicting none. A melt compensates each charge and these cells don't, and the errors follow the defect's charge, by about 1 eV for each unit.", "definitions": "A level is the Fermi level at which two relaxed charges are equal in energy, whatever barrier lies between them. A vertical level keeps the atoms of its first charge, and has no attraction between electron and hole. Each method's edges are its own highest filled and lowest empty levels of the same cell with nothing added. They can be tail states, and they and the film's own traps can lie on the miscoordinated atoms that a fast quench leaves. U is the level at which a charge gains an electron less that at which it loses one. It is given only at sites where every carrier is on or beside the defect, so its mean needn't be the difference of the mean levels. A carrier counts as spread if under about half of it lies in a sphere of 15 atoms' volume. So small a cell can't hold a shallow, hydrogen-like state. A state with no unpaired electron is spin-restricted. Each method has its own state of each charge, which is the lowest that it found, except that one with a spread carrier has to be 0.7 eV lower to count, and one with a carrier trapped elsewhere 0.5 eV. Charges that weren't tried can be lower, as the film itself can trap further carriers. A bond is any contact within 0.45 Å of the covalent radii's sum that no third atom bridges at over 80°. Formation energies have the Fermi level at the method's own valence edge, and exchange atoms with graphite and O₂ molecules. They leave out what the glass itself gained, where undoing the defect shows a gain. An atom's spin or share is that in its Voronoi cell.", "charges_tried": ["+2", "+1", "0", "−1", "−2"], "site": "3 of 6", "place_angstrom": [3.29, 2.39, 9.82], "bonds_of_the_O_that_was_there_in_r2scan": "Ti at 1.91, Ti at 2.00, Sr at 2.45, Sr at 2.57 Å", "the_host_cells_atoms_by_number_of_bonds_in_r2scan": {"O": {"3": 5, "4": 50, "5": 7, "6": 1}, "Sr": {"6": 7, "7": 8, "8": 5, "9": 1}, "Ti": {"4": 3, "5": 11, "6": 7}}, "structure_before_relaxing_made_from_the_r2scan_host": {"lattice_angstrom": [[11.276, 0.061, 0.362], [0.058, 11.04, -0.125], [0.376, -0.13, 12.025]], "positions_angstrom": {"O1": [2.14, 9.88, 2.9], "O2": [3.63, 4.56, 11.23], "O3": [3.22, 4.97, 8.41], "O4": [2.1, 11.0, 0.43], "O5": [11.29, 9.67, 11.74], "O6": [5.73, 1.64, 10.66], "O7": [7.1, 1.14, 0.83], "O8": [6.98, 6.11, 3.68], "O9": [2.59, 9.4, 5.46], "O10": [4.28, 10.55, 9.58], "O11": [4.63, 5.08, 3.17], "O12": [5.54, 3.71, 0.81], "O13": [1.53, 6.75, 10.02], "O14": [5.35, 9.68, 12.7], "O15": [8.97, 7.04, 8.96], "O16": [0.37, 9.31, 8.55], "O17": [8.07, 4.92, 1.52], "O18": [10.39, 0.98, 8.86], "O19": [9.94, 7.05, 2.75], "O20": [-0.15, 11.78, 5.2], "O21": [0.63, 2.52, 0.6], "O22": [6.67, 8.73, 8.62], "O23": [0.37, 2.01, 3.26], "O24": [2.42, 8.28, 0.55], "O25": [10.29, 5.78, 11.93], "O26": [4.2, 2.72, 5.02], "O27": [6.93, 2.51, 6.36], "O28": [7.71, 4.92, 7.4], "O29": [10.54, 0.25, 1.98], "O30": [6.43, 3.23, 3.22], "O31": [10.13, 1.13, 11.49], "O32": [0.64, 5.27, 1.4], "O33": [10.93, 3.56, 9.68], "O34": [10.04, 6.41, 5.45], "O35": [6.11, 11.62, 7.82], "O36": [1.06, 6.45, 7.1], "O37": [7.2, 9.19, 2.48], "O38": [5.06, 2.98, 8.04], "O39": [6.09, 7.84, 5.69], "O40": [0.86, 4.46, 4.18], "O41": [3.58, 0.94, 7.33], "O42": [8.44, 3.21, 11.34], "O43": [5.76, 6.49, 1.13], "O44": [10.09, 4.33, 3.09], "O45": [8.73, 1.11, 3.95], "O46": [5.36, 5.22, 5.94], "O47": [4.18, 8.35, 2.67], "O48": [6.08, 4.64, 9.6], "O49": [1.18, 0.4, 10.26], "O50": [10.3, 9.67, 4.11], "O51": [8.26, 2.51, 8.84], "O52": [4.23, 1.44, 2.59], "O53": [9.02, 9.31, 6.89], "O54": [5.28, 0.24, 5.3], "O55": [1.52, 2.73, 6.12], "O56": [1.11, 7.37, 3.73], "O57": [2.7, 3.57, 2.29], "O58": [9.91, 3.28, 6.23], "O59": [3.58, 7.83, 8.31], "O60": [3.52, 6.88, 4.87], "O61": [9.04, 9.82, 9.95], "O62": [7.53, 8.25, 11.92], "Sr63": [7.97, 4.18, 5.0], "Sr64": [3.69, 2.02, 12.33], "Sr65": [10.15, 5.21, 7.72], "Sr66": [8.67, 10.24, 0.58], "Sr67": [9.08, 2.47, 1.73], "Sr68": [6.44, 10.2, 10.55], "Sr69": [2.88, 4.71, 5.82], "Sr70": [5.87, 6.55, 7.92], "Sr71": [1.45, 1.84, 8.29], "Sr72": [8.78, 0.91, 6.92], "Sr73": [6.44, 11.49, 3.05], "Sr74": [0.22, 8.78, 1.76], "Sr75": [10.63, 7.65, 10.56], "Sr76": [1.16, 4.5, 11.0], "Sr77": [7.72, 5.71, 11.25], "Sr78": [2.66, 0.68, 4.68], "Sr79": [0.17, 8.72, 6.07], "Sr80": [8.3, 8.18, 4.55], "Sr81": [3.26, 5.99, 1.32], "Sr82": [2.47, 9.2, 10.27], "Sr83": [4.75, 9.56, 6.96], "Ti84": [6.33, 5.07, 2.27], "Ti85": [11.11, 6.03, 4.12], "Ti86": [11.38, 2.72, 5.44], "Ti87": [0.38, 0.63, 0.08], "Ti88": [5.36, 6.47, 4.74], "Ti89": [2.29, 6.6, 8.41], "Ti90": [4.55, 3.09, 3.28], "Ti91": [6.87, 2.4, 11.86], "Ti92": [0.91, 3.57, 2.28], "Ti93": [6.06, 8.39, 1.34], "Ti94": [9.81, 5.61, 1.68], "Ti95": [2.75, 8.32, 4.05], "Ti96": [10.36, 0.39, 3.93], "Ti97": [4.26, 4.02, 9.63], "Ti98": [9.67, 2.36, 10.08], "Ti99": [4.56, 1.1, 8.98], "Ti100": [6.92, 3.5, 8.09], "Ti101": [8.45, 8.73, 8.5], "Ti102": [3.23, 9.59, 1.41], "Ti103": [5.26, 1.64, 6.4], "Ti104": [10.87, 10.64, 9.9], "C105": [3.29, 2.39, 9.82]}}, "gap_in_hse06_ev": 4.63, "gap_in_r2scan_ev": 3.29, "levels": [{"charges": "+2/+1", "above_valence_edge_in_hse06_ev": 3.06, "below_conduction_edge_in_hse06_ev": 1.57, "above_valence_edge_in_r2scan_ev": 2.25}, {"charges": "+1/0", "above_valence_edge_in_hse06_ev": 3.14, "below_conduction_edge_in_hse06_ev": 1.49, "above_valence_edge_in_r2scan_ev": 2.34}, {"charges": "0/−1", "above_valence_edge_in_hse06_ev": 3.68, "below_conduction_edge_in_hse06_ev": 0.95, "above_valence_edge_in_r2scan_ev": 2.72}, {"charges": "−1/−2", "above_valence_edge_in_hse06_ev": 3.38, "below_conduction_edge_in_hse06_ev": 1.25, "above_valence_edge_in_r2scan_ev": 2.67}, {"charges": "0/−2", "above_valence_edge_in_hse06_ev": 3.53, "below_conduction_edge_in_hse06_ev": 1.1, "above_valence_edge_in_r2scan_ev": 2.69}], "vertical_levels": [{"from_charge": "+2", "to_charge": "+1", "above_valence_edge_in_hse06_ev": 4.38, "below_conduction_edge_in_hse06_ev": 0.25}, {"from_charge": "+1", "to_charge": "+2", "above_valence_edge_in_hse06_ev": 1.13, "below_conduction_edge_in_hse06_ev": 3.5}, {"from_charge": "+1", "to_charge": "0", "above_valence_edge_in_hse06_ev": 4.28, "below_conduction_edge_in_hse06_ev": 0.35}, {"from_charge": "0", "to_charge": "+1", "above_valence_edge_in_hse06_ev": 1.94, "below_conduction_edge_in_hse06_ev": 2.69}, {"from_charge": "−1", "to_charge": "0", "above_valence_edge_in_hse06_ev": 1.65, "below_conduction_edge_in_hse06_ev": 2.98}, {"from_charge": "−1", "to_charge": "−2", "above_valence_edge_in_hse06_ev": 4.43, "below_conduction_edge_in_hse06_ev": 0.2}, {"from_charge": "−2", "to_charge": "−1", "above_valence_edge_in_hse06_ev": 2.35, "below_conduction_edge_in_hse06_ev": 2.28}], "u_by_charge_in_hse06_ev": {"+1": 0.08, "0": 0.54, "−1": -0.29}, "states_in_hse06": [{"charge": "+2", "unpaired_electrons": 0, "carriers": "on or beside the defect", "lowest_of_the_charges_tried_at_fermi_levels": "below 3.06 eV", "formation_energy_in_r2scan_ev": 3.58, "correction_included_in_hse06_ev": 0.26, "bonds_of_the_added_C": "O at 1.21, Ti at 2.01, Ti at 2.50, Sr at 2.70, Sr at 3.01 Å", "new_bonds_between_anions": ["O49–C105 at 1.21 Å"], "other_minima": [{"uncorrected_energy_over_this_in_hse06_ev": 0.07, "unpaired_electrons": 0}, {"uncorrected_energy_over_this_in_hse06_ev": 0.62, "unpaired_electrons": 2}], "unpaired_electrons_tried_in_either_method": [0, 2], "starts": {"HSE06": 3, "r²SCAN": 15}, "largest_force_ev_per_angstrom": 0.045, "relaxed_positions_of_atoms_that_moved_over_0.15_angstrom": {"O1": [2.3, 9.81, 2.84], "O2": [3.51, 4.2, 11.18], "O3": [3.38, 5.08, 8.41], "O4": [1.88, 11.2, 0.1], "O5": [11.31, 9.87, 11.56], "O7": [7.14, 1.03, 0.71], "O10": [4.17, 10.7, 9.63], "O13": [1.77, 6.78, 10.17], "O14": [5.43, 9.47, 12.73], "O16": [0.54, 9.76, 8.58], "O21": [0.4, 2.59, 0.75], "O25": [10.38, 6.1, 12.0], "O26": [4.31, 2.65, 4.87], "O30": [6.58, 3.26, 3.14], "O31": [10.42, 1.19, 11.36], "O33": [10.55, 3.96, 9.77], "O36": [0.82, 6.72, 7.55], "O37": [7.34, 9.1, 2.36], "O41": [3.7, 0.83, 6.99], "O43": [5.85, 6.42, 0.97], "O46": [5.45, 5.21, 5.8], "O47": [4.17, 8.02, 2.81], "O49": [1.68, 2.24, 9.85], "O52": [4.36, 1.43, 2.47], "O54": [5.45, 0.13, 5.13], "O55": [1.42, 2.8, 6.33], "O60": [3.47, 6.83, 5.08], "O62": [7.66, 8.24, 11.78], "Sr67": [8.93, 2.59, 1.93], "Sr69": [3.05, 4.49, 5.91], "Sr71": [1.38, 0.78, 7.53], "Sr73": [6.52, 11.38, 2.92], "Sr75": [10.86, 7.66, 10.28], "Sr77": [7.94, 5.67, 11.11], "Sr78": [2.8, 0.68, 4.38], "Sr81": [3.32, 5.79, 1.16], "Ti87": [0.17, 0.76, 0.26], "Ti90": [4.68, 3.08, 3.16], "Ti93": [6.29, 8.24, 1.19], "Ti95": [2.69, 8.2, 4.2], "Ti98": [9.64, 2.52, 10.02], "Ti102": [3.46, 9.18, 1.61], "Ti103": [5.34, 1.46, 6.26], "Ti104": [10.62, 10.73, 9.9], "C105": [2.8, 2.04, 9.45]}}, {"charge": "+1", "unpaired_electrons": 1, "carriers": "on or beside the defect", "lowest_of_the_charges_tried_at_fermi_levels": "above 3.06 eV and below 3.14 eV", "formation_energy_in_r2scan_ev": 5.83, "correction_included_in_hse06_ev": 0.12, "bonds_of_the_added_C": "O at 1.39, Ti at 2.04, Ti at 2.39, Sr at 2.69, Sr at 2.69 Å", "new_bonds_between_anions": ["O2–C105 at 1.39 Å"], "atoms_with_most_spin": [{"atom": "C105", "spin": 0.65}, {"atom": "O2", "spin": 0.16, "from_the_added_atom_angstrom": 1.4, "bonds": "C at 1.39, Ti at 1.92, Sr at 2.48, Sr at 2.60 Å"}], "other_minima": [{"uncorrected_energy_over_this_in_hse06_ev": 0.15, "unpaired_electrons": 1}], "unpaired_electrons_tried_in_either_method": [1, 3], "starts": {"HSE06": 2, "r²SCAN": 15}, "largest_force_ev_per_angstrom": 0.031, "relaxed_positions_of_atoms_that_moved_over_0.15_angstrom": {"O2": [3.47, 3.83, 10.91], "O3": [3.58, 5.27, 8.23], "O10": [4.23, 10.69, 9.62], "O13": [1.66, 6.6, 10.03], "O48": [6.25, 4.7, 9.54], "O59": [3.49, 8.04, 8.35], "Sr64": [3.72, 1.78, 12.48], "Sr70": [5.99, 6.6, 7.81], "Sr81": [3.19, 6.01, 1.48], "Ti97": [4.5, 4.14, 9.31], "Ti100": [7.04, 3.52, 7.98], "C105": [3.18, 2.78, 10.05]}}, {"charge": "0", "unpaired_electrons": 0, "carriers": "on or beside the defect", "lowest_of_the_charges_tried_at_fermi_levels": "above 3.14 eV and below 3.53 eV", "formation_energy_in_r2scan_ev": 8.18, "bonds_of_the_added_C": "O at 1.48, Ti at 1.96, Ti at 2.07, Sr at 2.63, Sr at 2.74 Å", "new_bonds_between_anions": ["O2–C105 at 1.48 Å"], "other_minima": [{"uncorrected_energy_over_this_in_hse06_ev": 0.35, "unpaired_electrons": 0}, {"uncorrected_energy_over_this_in_hse06_ev": 0.92, "unpaired_electrons": 2}], "unpaired_electrons_tried_in_either_method": [0, 2], "starts": {"HSE06": 3, "r²SCAN": 20}, "largest_force_ev_per_angstrom": 0.031, "relaxed_positions_of_atoms_that_moved_over_0.15_angstrom": {"O2": [3.47, 3.83, 10.97], "O3": [3.54, 5.29, 8.18], "O10": [4.2, 10.72, 9.67], "O13": [1.66, 6.61, 10.02], "O48": [6.21, 4.71, 9.55], "O59": [3.48, 8.05, 8.35], "Sr64": [3.75, 1.79, 12.44], "Ti97": [4.41, 4.15, 9.33], "Ti99": [4.47, 1.29, 9.12], "C105": [3.27, 2.71, 10.02]}}, {"charge": "−1", "unpaired_electrons": 1, "carriers": "on or beside the defect", "formation_energy_in_r2scan_ev": 10.89, "correction_included_in_hse06_ev": 0.11, "bonds_of_the_added_C": "Ti at 1.99, Ti at 2.00, Sr at 2.54, Sr at 2.69, Sr at 2.98 Å", "atoms_with_most_spin": [{"atom": "C105", "spin": 0.72}], "unpaired_electrons_tried_in_either_method": [1], "starts": {"HSE06": 1, "r²SCAN": 14}, "largest_force_ev_per_angstrom": 0.039, "relaxed_positions_of_atoms_that_moved_over_0.15_angstrom": {"O3": [3.46, 5.22, 8.3], "O59": [3.49, 8.0, 8.3], "Sr71": [1.4, 1.65, 8.2], "Ti103": [5.34, 1.56, 6.5], "C105": [3.19, 2.52, 9.78]}}, {"charge": "−2", "unpaired_electrons": 0, "lowest_of_the_charges_tried_at_fermi_levels": "above 3.53 eV", "formation_energy_in_r2scan_ev": 13.56, "correction_included_in_hse06_ev": 0.46, "bonds_of_the_added_C": "Ti at 1.89, Ti at 1.94, Sr at 2.53, Sr at 2.59, Sr at 2.89 Å", "other_minima": [{"uncorrected_energy_over_this_in_hse06_ev": 0.84, "unpaired_electrons": 2, "carriers": "some trapped elsewhere in the film"}], "unpaired_electrons_tried_in_either_method": [0, 2], "starts": {"HSE06": 2, "r²SCAN": 9}, "largest_force_ev_per_angstrom": 0.034, "relaxed_positions_of_atoms_that_moved_over_0.15_angstrom": {"O2": [3.7, 5.01, 11.1], "O3": [3.37, 5.11, 8.23], "O6": [5.84, 1.53, 10.72], "O35": [6.31, 11.47, 7.69], "O38": [5.19, 2.9, 8.14], "Sr76": [1.29, 4.42, 10.97], "Sr78": [2.81, 0.69, 4.76], "Ti99": [4.44, 1.31, 9.18], "Ti103": [5.43, 1.47, 6.61], "C105": [3.2, 2.52, 9.94]}}]}